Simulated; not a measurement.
{"formula": "Fr2TaI6", "space_group": "I4/mmm", "property": "band gap", "method": {"name": "HSE06, without phonons or spin–orbit coupling", "program": "dft", "known_error": "In our one test on a magnet of a 4d or 5d metal HSE06's gap was about 2 eV wider than the measured one, and in 44 magnetic insulators of 3d metals it missed by 0.7 eV on average."}, "notes": ["Spin–orbit coupling, which is left out, may narrow this gap.", "In our tests on 207 iodides, it took 0.2 eV off the gap in the median, and up to 0.5.", "HSE06 with spin–orbit coupling isn't set up here for magnets.", "An atomic sphere holds only a third to three quarters of a 4d or 5d ion's spin.", "Coordinates of k are in the reciprocal axes of the conventional cell.", "The remaining notes are on the crystal's structure and ground state.", "Nearly all the compounds of Fr from which the hull is built are copies of like elements' compounds, so a missing competing phase is likelier than usual.", "The ground state's two gaps alone don't show whether spin–orbit coupling has inverted the bands.", "The magnetic orders were compared without spin–orbit coupling, which is strong on Ta, and can change which is lowest.", "r²SCAN+rVV10 can choose the wrong magnetic order, or give one to a crystal that really has none."], "caution": "The crystal's structure or ground state is in some doubt; see the notes after the results.", "structure": {"cell": {"a": 8.336, "c": 11.149}, "sites": [["Fr", "4d", 0, 0.5, 0.25], ["Ta", "2a", 0, 0, 0], ["I", "4e", 0, 0, 0.2485], ["I", "8h", 0.2389, 0.2389, 0]], "relaxed_in": "r²SCAN+rVV10", "starting_structure": "a guess, made by putting other elements into another crystal's structure, with its cell estimated from like compounds, by learned potentials and a fit to DFT's volumes"}, "values": {"band_gap_eV": 0.85, "gap_type": "direct", "valence_top_at": "zone-boundary point k = (0.5, 0.5, 0)", "conduction_bottom_at": "zone-boundary point k = (0.5, 0.5, 0)", "least_direct_gap_eV": 0.85, "band_gap_with_spin_orbit_eV": null, "sizes_of_the_largest_moments_within_atomic_spheres_μB": {"Ta": 0.69}}, "ground_state": {"method": "r²SCAN+rVV10", "program": "dft", "energy_above_hull_meV_per_atom": 0, "band_gap_eV": 0.07, "band_gap_with_spin_orbit_eV": 0.08, "magnetic_order": "ferromagnetic", "kind_of_order_is_decided_in_this_method": false}, "notes_on_the_results": {"notes": ["Both edges belong to the majority spin.", "The remaining notes are on the crystal's structure and ground state.", "The crystal's relaxation began in space group Fm-3m with 9 atoms in the primitive cell, and didn't keep that symmetry.", "The magnetic order is undecided, since the lowest states are too close to rank with confidence."]}, "run_times": {"this_property": ["HSE06 single point with band energies, 3 runs (9 atoms, 16 k-points, spin-polarised): from 33 s to 68 s (both of those: bands at 2 k-points) on 32 vCPUs (Intel Xeon), summing to 2.5 min.", "PBEsol+U single point, 2 runs (9 atoms, 2×2×2 k-mesh, spin-polarised): 14 to 22 s each on 4 vCPUs (Intel Xeon).", "PBEsol+U search for the lowest filling of the orbitals (9 atoms, 2×2×2 k-mesh, spin-polarised, light settings): 4.5 min on 4 vCPUs (Intel Xeon).", "Together these used 1.7 vCPU-hours."]}}